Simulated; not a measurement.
{"formula": "Co0.254Al0.746", "space_group": "Fm-3m", "property": "random alloy", "of": {"alloy": "Co1-xAlx", "x": 0.746}, "method": {"name": "r²SCAN on a special quasirandom cell of 63 atoms, at 0 K and without the entropy of mixing", "program": "The DFT code, and icet 4.0 for the arrangement", "known_error": "In our tests on eight alloys of two metals, the mixing energy missed the measured or fitted one by 17 meV per atom on average, and by 48 in Cu–Au; but only one of those (Fe–V) had Cr, Fe or Co, and in other tests the formation energies of several compounds of these metals were 100 to 200 meV per atom off."}, "notes": ["The cell's spins were started in the ferromagnetic order that was found for Co. No other start was tried, so a lower state may exist, and a real alloy's spins may be disordered. The mixing energy is taken from each end member's own lowest state, which for Al has no moments.", "In our tests on metals, r²SCAN made strong magnets' moments 14% too large on average, and gave moments to many that have no magnetic order, which can also shift a mixing energy.", "The distances are means over each shared site's 12 nearest atoms in the structure that is given, and leave out any bond that the cell has formed since.", "The formation energy is relative to fcc Al and ferromagnetic fcc Co (lower in r²SCAN than its usual form).", "r²SCAN puts the magnetic metals Cr, Fe and Co too low in energy beside many of their compounds, so one that has been made can seem unstable, most of all where that element is among its competing phases. In our tests, the formation energies of CoSb, Co₂P, Zr₂Co, HfCo₂, FeGe, FeSi and Cr₃Si lay about 0.1 to 0.2 eV per atom above measured ones, but those of Pt's alloys with Cr or Fe (CrPt₃, FePt, FePt₃ and Fe₃Pt) lay about as far below."], "caution": "Some of these results are doubtful; see the notes after them.", "structure": {"cell": {"a": 3.878}, "sites": [[{"Co": 0.254, "Al": 0.746}, "4a", 0, 0, 0]], "relaxed_in": "r²SCAN", "starting_structure": "one between the relaxed Co and Al, both begun in the structure of Co, which is a measured one from the Crystallography Open Database"}, "values": {"mixing_energy_meV_per_atom": -179.8, "interaction_parameter_eV_per_shared_site": -0.949, "formation_energy_eV_per_atom": -0.18, "net_spin_moment_μB_per_atom": 0.07, "mean_sizes_of_spin_moments_in_atomic_spheres_μB": {"Co": 0.33}, "density_g_per_cm3": 4.06, "volume_Å3_per_atom": 14.36, "volume_above_vegards_law_percent": 0.6, "mean_lengths_of_the_given_structures_bonds_Å": {"Co–Co": 3.21, "Co–Al": 2.77, "Al–Al": 3.15}}, "ground_state": {"method": "r²SCAN", "program": "dft", "energy_above_hull_meV_per_atom": 192}, "notes_on_the_results": {"notes": ["The cell didn't keep the structure that is given, since its atoms moved up to 2.0 Å from their sites and it was strained by 9%, so its values are those of a distorted form.", "Among measured and predicted phases the hull is of CoAl3 (P6_3/mmc) and Co2Al5 (P6_3/mmc), and lies 372 meV per atom below the end members in this structure, from which the mixing energy is taken.", "The mixing energy takes the end members on the cell's own k-points, and would be −180.0 meV per atom with them on their usual meshes. In our tests on small cells of metals, the k-points left errors of up to 4 meV per atom in the mixing energy.", "The structure is the supercell's average, in Co's symmetry, and the atoms lie up to 2.03 Å from its sites. A learned potential took the relaxation's first steps, and DFT finished it."]}, "run_times": {"this_property": ["r²SCAN single point, 15 runs: from 1 s (1 atom, 8×8×8 k-mesh, spin-polarised) to 66 s (1 atom, 7,560 k-points, spin-polarised) on 4 vCPUs, summing to 2.5 min.", "r²SCAN single point (63 atoms, 120 k-points, spin-polarised): 35 min on 16 vCPUs (AMD EPYC).", "r²SCAN relaxation, 9 runs: from 2 s (1 atom, 13×13×13 k-mesh, 2 steps) to 49 s (2 atoms, 4,000 k-points, spin-polarised, 8 steps) on 4 vCPUs, summing to 2.7 min.", "r²SCAN relaxation, 3 runs (spin-polarised): from 19 s (2 atoms, 10,976 k-points, 5 steps) to 25 min (63 atoms, 48 k-points, 3 steps) on 16 vCPUs (AMD EPYC), summing to 26 min.", "r²SCAN single point with band energies, 2 runs (1 atom): 1 s (14×14×14 k-mesh, bands at 376 k-points) and 11 s (27×27×27 k-mesh, bands at 515 k-points, spin-polarised) on 4 vCPUs (AMD EPYC).", "The learned potential PET-MAD, first guess at the structure, which DFT may not use (1 atom): 7 s on 4 vCPUs (AMD EPYC).", "The learned potential PET-OMat, relaxations of the shaken end members, with the choice of their supercell (63 atoms): 29 s on 4 vCPUs (AMD EPYC).", "icet and the learned potential PET-OMat, search for a special quasirandom structure, and its relaxation to start DFT from (63 atoms): 2.5 min on 4 vCPUs (AMD EPYC).", "r²SCAN relaxation, unconverged, 6 runs (63 atoms, 48 k-points, spin-polarised, 6 steps): 42 min to 2.3 h each on 16 vCPUs, summing to 6.7 h.", "Together these used 124 vCPU-hours.", "Its runs, timed or not, include those on its pure end members."]}}